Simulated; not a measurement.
{"formula": "Ba2YTaS6", "space_group": "Fm-3m", "property": "relaxed structure and formation energy", "method": {"name": "r²SCAN+rVV10", "program": "dft"}, "notes": ["A learned potential took the relaxation's first steps, and DFT finished it. No distortion of lower symmetry was looked for, except any that an order of spins or orbitals brings, so the crystal may be unstable against one.", "The values with spin–orbit coupling rest on a further run, with no atom moved. All the others leave it out.", "The hull is built from a list of measured and predicted phases of these elements, in the same method. Most of those were relaxed by a learned potential and then loosely by DFT, which in a few left the potential's cell as it was.", "In our tests the cohesive energies of 22 transition metals missed by 0.4 eV per atom on average, and a compound carries its elements' errors in proportion.", "Our list of phases has no other structure of this formula, so none was compared."], "caution": "Some of these results are doubtful; see the notes after them.", "values": {"formation_energy_eV_per_atom": -1.996, "energy_above_hull_meV_per_atom": 76, "cohesive_energy_eV_per_atom": 5.56, "band_gap_eV": 0.81, "gap_is_direct": true, "least_direct_gap_eV": 0.81, "density_g_per_cm3": 4.79, "volume_Å3_per_atom": 25.53, "magnetic_order": "none", "formation_energy_with_spin_orbit_eV_per_atom": -1.995, "band_gap_with_spin_orbit_eV": 0.73, "least_direct_gap_with_spin_orbit_eV": 0.73, "dimensions_of_bonding": 3, "is_polar": false, "nearest_neighbours_Å": {"Ta–S": 2.41, "Y–S": 2.62, "Ba–S": 3.56}, "neighbours": {"Ba": "12 S at 3.56 Å [BaS₁₂ cuboctahedron]", "Y": "6 S at 2.62 Å [YS₆ octahedron]", "Ta": "6 S at 2.41 Å [TaS₆ octahedron]", "S": "1 Ta at 2.41 Å, 1 Y at 2.62 Å and 4 Ba at 3.56 Å"}, "lowest_mixture_of_other_formulas": [{"formula": "Ba3Ta2S8", "space_group": "P2/m", "share_of_atoms": 0.65, "formation_energy_eV_per_atom": -1.834, "structure_is_from": "the Materials Project"}, {"formula": "BaY2S4", "space_group": "Pnma", "share_of_atoms": 0.35, "formation_energy_eV_per_atom": -2.511, "structure_is_from": "the Materials Project"}], "energy_above_that_mixture_meV_per_atom": 76}, "structure": {"cell": {"a": 10.07}, "sites": [["Ba", "8c", 0.25, 0.25, 0.25], ["Y", "4a", 0, 0, 0], ["Ta", "4b", 0.5, 0.5, 0.5], ["S", "24e", 0.2604, 0, 0]], "relaxed_in": "r²SCAN+rVV10", "before_relaxation": {"source": "a calculated one from the Open Quantum Materials Database", "space_group": "Fm-3m", "cell": {"a": 10.138}, "sites": [["Ba", "8c", 0.25, 0.25, 0.25], ["Y", "4a", 0, 0, 0], ["Ta", "4b", 0.5, 0.5, 0.5], ["S", "24e", 0.2605, 0, 0]]}}, "notes_on_the_results": {"notes": ["Through its 12 S, Ba shares faces with 6 Ba, 4 Y and 4 Ta, and corners with 12 Ba. Through its 6 S, Y shares faces with 8 Ba, and corners with 6 Ta. Through its 6 S, Ta shares faces with 8 Ba, and corners with 6 Y.", "The formation energy is relative to bcc Ba, hcp Y (ferromagnetic in r²SCAN+rVV10, unlike the real metal; the moments lower that metal by about 40 meV per Y atom), bcc Ta and orthorhombic S₈.", "No moments survive from a start with parallel spins.", "The band gap is direct, at Γ.", "At its size, the gap in r²SCAN+rVV10 is typically 20 to 40% too narrow, by our tests, and can be under half the real one."], "on_the_method": {"known_error": "On compounds with a large volume per atom in our tests, it missed measured formation enthalpies by 0.06 eV per atom and volumes by 1.7% on average. Its competing phases and elements may have used any of our builds. Put on one zero, their energies agreed within 0.13 meV per atom in nine of ten, but about one magnetic run in fifty ended in another state."}}, "run_times": {"relaxation_and_ground_state": ["The learned potential PET-MAD, first guess at the structure, which DFT may not use (10 atoms): 21 s on 4 vCPUs (AMD EPYC).", "r²SCAN+rVV10 single point, 3 runs (10 atoms): from 6 s (4×4×4 k-mesh) to 10 s (6×6×6 k-mesh) on 4 vCPUs (AMD EPYC), summing to 26 s.", "r²SCAN+rVV10 relaxation (10 atoms, 4×4×4 k-mesh, 5 steps): 11 s on 4 vCPUs (AMD EPYC).", "r²SCAN+rVV10 single point with band energies, 2 runs (10 atoms, 5×5×5 k-mesh): 8 s (bands at 2 k-points) and 11 s (bands at 32 k-points) on 4 vCPUs (AMD EPYC).", "r²SCAN+rVV10+SOC single point with band energies (10 atoms, 4×4×4 k-mesh, bands at 5 k-points): 7 s on 16 vCPUs (AMD EPYC).", "Together these used 7.0 vCPU-minutes."]}}